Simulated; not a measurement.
{"material": "amorphous SiO₂/largely crystalline HfO₂ with an oxide layer of 75% Ba and 25% Rb", "family": "dipole layers between amorphous silica and largely crystalline hafnia", "design": {"dopant": "Ba", "codopant": "Rb", "share": 25}, "added_cations_1e14_per_cm2": {"Ba": 5.44, "Rb": 1.81}, "method": "Learned potentials made this structure. NEP89 quenched the two films, and PET-MAD relaxed them, and then, with every mass set to 25 u, melted the middle of the stack at 5000 K, held it at 3200 K for 4.5 ps, cooled it to 1400 K in 9 ps and then to 100 K, and relaxed it. r²SCAN at 500 eV (PAW, Γ point, dipole correction) then relaxed it for up to 12 steps, towards 0.12 eV/Å. Atoms tagged 0 stayed where the potentials put them, and those tagged 2 moved as one body. The undoped stacks' and crystalline oxides' values were calculated beforehand in the DFT code, with the same PAW files. A threshold shift is the vacuum step of a blank, which is the same stack with a layer of HfO₂, less this stack's.", "check_against_measurements": "This method missed its check: for six elements, differences between mean shifts were 0.32 V off, where 0.25 was allowed and predicting no change gives 0.44. That supports a large change's direction, and not its size. The other quantities are unchecked. No measured shift was compared for Ba. No measured shift was compared for Rb.", "limits": "There is no silicon channel, gate metal or fixed charge, and the layer was put at the interface by hand. The potentials have no explicit long-range electrostatics. PET-MAD's energies favour large dipoles more than r²SCAN's do, so it probably exaggerates differences between layers. The slab's free faces can set its gap. The melt's height is fixed by an assumed volume for each oxide, which the added thickness mostly repeats.", "note": "This is one small glass. Its step scatters from glass to glass by 0.6 to 1.2 V, depending on the layer, so only the mean of many is a prediction. A state's shares are as the DFT code divides it among the atoms, and another division would give other shares.", "zero_of_the_shifts": "The blank only adds HfO₂ to HfO₂, which should shift nothing, yet its vacuum step lies 0.26 ± 0.05 V from that of the stack with no layer, for an unknown cause. So the zero of these shifts is unsure by about that much, and those from the blank were mostly more negative than the measured ones.", "threshold_shift_of_all_cells_V": {"mean": -1.419, "standard_error": 0.091, "cells": 123, "mean_from_the_stack_with_no_layer": -1.155}, "r2SCAN": {"vacuum_step_hafnia_less_silica_eV": 0.467, "slab_gap_eV": 3.616, "highest_filled_state_shares": {"O": 0.95, "Si": 0.0, "Hf": 0.05, "Ba": 0.0, "Rb": 0.0}, "lowest_empty_state_shares": {"O": 0.66, "Si": 0.28, "Hf": 0.0, "Ba": 0.05, "Rb": 0.01}, "threshold_shift_V": -2.257, "largest_force_left_eV_per_angstrom": 0.325, "dopants": {"Ba": {"effective_coordination_number": 5.9, "oxygen_bond_angstrom": 2.708, "share_of_its_oxygens_on_Si": 0.43, "share_of_its_oxygens_on_Hf": 0.61}, "Rb": {"effective_coordination_number": 6.57, "oxygen_bond_angstrom": 2.979, "share_of_its_oxygens_on_Si": 0.24, "share_of_its_oxygens_on_Hf": 0.76}}, "Si_O_Si_bridges": 46, "oxygens_on_one_Si": 5, "O_O_bonds": 0}, "structure_from_the_learned_potentials": {"cell_angstrom": [10.5, 10.5, 30.0], "elements": "O O Si O Si O Si O O O O Si O Si O O Si O O O O O O Si O O O O Si O O O Si Si Si O O Si O O Si O Si O O Si Si O O Si O Si Si O Si Si O O O O O O O O O O O Si O O Si Si Hf O O Hf O Hf Hf O O O O O O Hf O Hf O O O O O Hf Hf O Hf Hf O O Hf Hf O O Hf Hf Hf O O Hf O Hf O O O O O O Hf Hf O O O Hf O Hf O O O O O O O O O O O O Hf O O O Hf Hf O Ba O Rb O O O Ba Ba Ba Ba Ba Rb O O", "tags": "111000110001001010101111110011110111101001001100010100001011100110110101222222112212222211212222122111211211212111222212121211211121111121121121111111111111111", "positions_angstrom": [[7.415, 2.974, 10.935], [3.425, 5.829, 10.28], [0.873, 5.899, 10.956], [10.055, 2.446, 9.2], [4.059, 4.326, 6.25], [10.076, 6.903, 8.042], [3.521, 6.12, 11.951], [10.068, 2.915, 11.823], [9.13, 8.247, 6.164], [6.52, 6.773, 8.005], [8.006, 0.011, 6.096], [4.021, 1.054, 12.444], [5.602, 4.932, 6.184], [1.937, 6.441, 5.942], [1.202, 7.213, 9.986], [5.473, 0.71, 6.833], [7.26, 8.16, 11.343], [7.048, 4.171, 8.237], [7.509, 6.913, 12.346], [9.766, 10.467, 7.948], [9.124, 0.297, 10.353], [7.674, 9.484, 12.146], [3.876, 0.734, 10.786], [3.09, 1.716, 9.709], [5.529, 4.729, 9.981], [10.01, 6.368, 11.685], [3.003, 5.303, 5.404], [2.064, 6.485, 7.568], [8.996, 10.462, 11.91], [8.558, 4.536, 12.798], [3.631, 3.185, 9.884], [5.863, 8.109, 10.436], [3.913, 1.186, 6.677], [8.517, 5.762, 11.787], [7.035, 4.176, 9.868], [3.112, 0.025, 13.266], [1.883, 5.88, 12.208], [9.46, 9.825, 6.458], [8.09, 5.324, 10.296], [7.665, 1.368, 8.29], [1.809, 9.397, 6.2], [8.172, 7.976, 9.972], [6.841, 5.403, 7.182], [6.835, 9.361, 8.209], [10.301, 9.849, 12.589], [0.399, 2.941, 10.456], [6.793, 7.977, 9.064], [0.389, 10.054, 5.675], [3.007, 0.001, 5.967], [6.118, 1.886, 14.29], [3.948, 2.685, 5.958], [4.032, 4.633, 9.35], [1.074, 7.456, 8.403], [0.328, 6.162, 5.637], [9.141, 1.09, 8.964], [9.542, 6.713, 6.515], [4.935, 2.994, 14.667], [3.537, 4.511, 7.731], [5.54, 1.025, 13.004], [8.574, 1.276, 12.731], [0.862, 4.488, 10.165], [3.166, 1.264, 8.122], [1.465, 8.93, 7.763], [2.578, 4.128, 14.638], [3.786, 7.591, 12.452], [2.218, 7.992, 5.438], [1.599, 1.794, 10.4], [8.288, 2.905, 12.402], [8.254, 5.712, 6.402], [3.393, 2.55, 12.638], [6.946, 0.243, 7.339], [3.79, 3.744, 13.713], [9.744, 8.878, 24.158], [2.741, 2.381, 22.589], [7.99, 4.785, 24.585], [7.993, 0.97, 23.07], [9.739, 2.383, 22.587], [4.492, 0.97, 23.073], [0.106, 7.897, 17.568], [8.392, 9.096, 20.689], [2.741, 7.628, 22.573], [0.992, 10.022, 24.59], [9.195, 6.801, 18.645], [7.996, 10.027, 24.591], [9.743, 5.101, 22.77], [6.243, 8.879, 24.162], [6.241, 10.355, 22.781], [0.994, 6.216, 23.053], [9.897, 1.421, 18.668], [2.008, 1.727, 16.17], [4.489, 10.026, 24.596], [8.119, 9.314, 17.652], [9.748, 7.629, 22.57], [2.743, 3.634, 24.171], [6.242, 3.637, 24.166], [7.99, 2.341, 24.542], [3.747, 10.034, 19.312], [9.741, 3.635, 24.169], [9.744, 10.355, 22.774], [6.35, 1.484, 18.33], [6.231, 2.092, 20.261], [0.744, 0.778, 17.223], [4.494, 2.339, 24.546], [0.888, 9.413, 16.495], [6.644, 8.207, 20.625], [0.993, 0.97, 23.068], [9.732, 0.287, 20.251], [0.902, 6.43, 20.852], [0.992, 7.58, 24.529], [9.712, 7.469, 20.466], [0.993, 4.779, 24.586], [2.744, 2.447, 20.429], [6.488, 0.933, 15.554], [4.586, 3.316, 19.869], [6.242, 5.102, 22.765], [7.995, 7.586, 24.524], [6.238, 2.381, 22.586], [2.744, 5.099, 22.772], [2.678, 6.26, 19.581], [7.993, 6.219, 23.051], [4.59, 6.166, 20.809], [4.494, 4.783, 24.587], [8.006, 1.179, 20.917], [2.742, 8.877, 24.161], [4.277, 9.969, 17.387], [6.325, 10.13, 17.479], [0.988, 2.336, 24.543], [3.04, 8.291, 19.612], [2.502, 1.149, 18.85], [1.533, 6.645, 17.883], [6.244, 7.632, 22.572], [9.847, 1.28, 15.898], [0.936, 1.114, 20.987], [6.267, 8.331, 16.171], [6.42, 7.174, 18.974], [0.088, 9.061, 19.356], [4.496, 7.586, 24.524], [2.066, 4.14, 19.776], [5.714, 5.233, 19.321], [2.742, 10.354, 22.777], [4.064, 5.53, 18.267], [7.108, 3.773, 19.734], [4.493, 6.218, 23.052], [7.546, 7.101, 17.242], [4.369, 0.972, 20.876], [2.02, 9.225, 11.42], [7.288, 2.875, 13.79], [9.807, 3.944, 20.262], [4.336, 4.973, 12.775], [6.847, 5.24, 17.346], [9.296, 7.277, 16.1], [8.71, 9.621, 14.992], [3.879, 8.657, 15.257], [8.087, 2.903, 17.126], [0.997, 1.74, 13.943], [3.671, 3.248, 17.105], [0.316, 5.594, 14.549], [5.781, 9.679, 19.52], [7.958, 6.514, 20.994]]}, "structure_after_r2SCAN": {"cell_angstrom": [10.5, 10.5, 30.0], "elements": "O O Si O Si O Si O O O O Si O Si O O Si O O O O O O Si O O O O Si O O O Si Si Si O O Si O O Si O Si O O Si Si O O Si O Si Si O Si Si O O O O O O O O O O O Si O O Si Si Hf O O Hf O Hf Hf O O O O O O Hf O Hf O O O O O Hf Hf O Hf Hf O O Hf Hf O O Hf Hf Hf O O Hf O Hf O O O O O O Hf Hf O O O Hf O Hf O O O O O O O O O O O O Hf O O O Hf Hf O Ba O Rb O O O Ba Ba Ba Ba Ba Rb O O", "tags": "111000110001001010101111110011110111101001001100010100001011100110110101222222112212222211212222122111211211212111222212121211211121111121121121111111111111111", "positions_angstrom": [[7.307, 3.036, 10.908], [3.307, 5.823, 10.2], [0.808, 5.965, 10.982], [10.055, 2.446, 9.2], [4.059, 4.326, 6.25], [10.076, 6.903, 8.042], [3.46, 6.247, 11.837], [9.968, 2.878, 11.817], [9.13, 8.247, 6.164], [6.52, 6.773, 8.005], [8.006, 0.011, 6.096], [3.762, 1.228, 12.494], [5.602, 4.932, 6.184], [1.937, 6.441, 5.942], [1.147, 7.256, 9.986], [5.473, 0.71, 6.833], [7.174, 8.182, 11.338], [7.048, 4.171, 8.237], [7.444, 6.952, 12.354], [9.766, 10.467, 7.948], [9.104, 0.309, 10.36], [7.52, 9.552, 12.088], [3.775, 0.793, 10.853], [3.064, 1.742, 9.714], [5.498, 4.861, 9.929], [9.951, 6.446, 11.713], [3.003, 5.303, 5.404], [2.064, 6.485, 7.568], [8.854, 10.525, 11.918], [8.523, 4.563, 12.788], [3.707, 3.174, 9.863], [5.822, 8.084, 10.385], [3.913, 1.186, 6.677], [8.473, 5.816, 11.806], [6.983, 4.251, 9.863], [2.746, 0.306, 13.292], [1.845, 5.976, 12.199], [9.46, 9.825, 6.458], [8.053, 5.374, 10.309], [7.665, 1.368, 8.29], [1.809, 9.397, 6.2], [8.15, 8.005, 9.997], [6.841, 5.403, 7.182], [6.835, 9.361, 8.209], [10.099, 9.956, 12.72], [0.34, 2.978, 10.482], [6.793, 7.977, 9.064], [0.389, 10.054, 5.675], [3.007, 0.001, 5.967], [5.86, 2.118, 14.282], [3.948, 2.685, 5.958], [3.998, 4.65, 9.34], [1.074, 7.456, 8.403], [0.328, 6.162, 5.637], [9.141, 1.09, 8.964], [9.542, 6.713, 6.515], [4.742, 3.268, 14.653], [3.537, 4.511, 7.731], [5.271, 1.185, 13.077], [8.345, 1.345, 12.689], [0.752, 4.539, 10.212], [3.166, 1.264, 8.122], [1.465, 8.93, 7.763], [2.472, 4.477, 14.617], [3.735, 7.741, 12.169], [2.218, 7.992, 5.438], [1.579, 1.891, 10.39], [8.132, 2.965, 12.388], [8.254, 5.712, 6.402], [3.179, 2.764, 12.648], [6.946, 0.243, 7.339], [3.623, 3.998, 13.664], [9.109, 9.467, 24.13], [2.105, 2.97, 22.562], [7.354, 5.374, 24.557], [7.358, 1.559, 23.042], [9.103, 2.972, 22.559], [3.856, 1.559, 23.045], [-0.515, 8.465, 17.555], [7.762, 9.67, 20.665], [2.105, 8.217, 22.545], [0.357, 10.611, 24.562], [8.621, 7.328, 18.666], [7.36, 10.616, 24.563], [9.107, 5.69, 22.742], [5.608, 9.468, 24.134], [5.606, 10.944, 22.753], [0.358, 6.805, 23.025], [9.22, 1.985, 18.666], [1.125, 2.702, 16.339], [3.854, 10.615, 24.568], [7.617, 9.785, 17.644], [9.112, 8.218, 22.542], [2.107, 4.223, 24.143], [5.606, 4.226, 24.138], [7.355, 2.93, 24.514], [3.183, 10.585, 19.256], [9.105, 4.224, 24.141], [9.108, 10.944, 22.746], [5.736, 2.026, 18.282], [5.61, 2.628, 20.219], [0.075, 1.381, 17.269], [3.858, 2.928, 24.518], [0.382, 9.99, 16.564], [6.041, 8.746, 20.603], [0.357, 1.558, 23.041], [9.096, 0.845, 20.264], [0.307, 7.018, 20.814], [0.357, 8.169, 24.501], [9.102, 8.062, 20.46], [0.357, 5.368, 24.558], [2.1, 2.963, 20.403], [6.18, 1.27, 15.621], [3.954, 3.849, 19.792], [5.607, 5.691, 22.737], [7.36, 8.175, 24.496], [5.602, 2.97, 22.558], [2.109, 5.688, 22.744], [2.045, 6.71, 19.619], [7.358, 6.808, 23.023], [3.888, 6.665, 20.73], [3.858, 5.372, 24.559], [7.374, 1.75, 20.886], [2.106, 9.466, 24.133], [3.737, 10.574, 17.359], [5.809, 10.616, 17.428], [0.352, 2.925, 24.515], [2.555, 8.768, 19.315], [1.901, 1.663, 18.816], [0.932, 7.206, 17.829], [5.609, 8.221, 22.544], [9.229, 1.672, 15.868], [0.315, 1.703, 20.947], [5.682, 8.77, 16.319], [5.787, 7.672, 18.964], [-0.519, 9.636, 19.367], [3.86, 8.174, 24.496], [1.435, 4.686, 19.787], [5.07, 5.732, 19.26], [2.107, 10.942, 22.749], [3.41, 6.045, 18.144], [6.472, 4.318, 19.714], [3.857, 6.807, 23.024], [6.997, 7.564, 17.278], [3.746, 1.532, 20.844], [1.85, 9.257, 11.598], [7.076, 3.004, 13.718], [9.151, 4.532, 20.239], [4.284, 5.122, 12.685], [6.192, 5.734, 17.326], [8.751, 7.722, 16.108], [8.212, 10.017, 14.964], [3.147, 8.2, 16.534], [7.515, 3.392, 17.07], [0.759, 1.874, 14.02], [3.339, 3.494, 17.07], [0.049, 5.586, 15.05], [5.205, 10.222, 19.493], [7.345, 7.099, 20.97]]}, "run_times": ["melt and quench of 2 cells with the learned potential PET-MAD, 64 runs (159 atoms): 1,761 to 6,635 s each on 4 vCPUs (AMD EPYC, Intel Xeon).", "r²SCAN relaxation, 123 runs (159 atoms): 126 to 4,817 s each on 16 vCPUs (AMD EPYC, Intel Xeon).", "HSE06 single point, 4 runs (159 atoms): 655 to 1,001 s each on 16 vCPUs (Intel Xeon)."]}